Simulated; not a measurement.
{"formula": "CaCo6As4", "space_group": "P-6m2", "property": "magnetic ground state among collinear orders", "method": {"name": "r²SCAN", "program": "dft", "known_error": "On metals of V to Ni other than oxides and halides in our tests, it told rightly whether a magnet has a net moment or is an antiferromagnet in 82 of 96, made strong magnets' net moments 14% too large on average, and gave moments to 13 of 22 that have no magnetic order. Its competing phases and elements may have used any of our builds. Put on one zero, their energies agreed within 0.13 meV per atom in nine of ten, but about one magnetic run in fifty ended in another state."}, "notes": ["The moments are spins alone, and a site's is that within a sphere whose radius is about 0.4 of its atom's shortest bond.", "A label such as Co1 counts that element's sites, in the structure's order.", "r²SCAN puts the magnetic metals Cr, Fe and Co too low in energy beside many of their compounds, so one that has been made can seem unstable, most of all where that element is among its competing phases.", "Plain r²SCAN's moments in the antiferromagnetic metals that we tested were about right where the measured ones are large, but 1 to 2 μB too high where those are about 2 μB or less. Plain r²SCAN also gives moments, small or large, to many metals that have no magnetic order."], "caution": "Some of these results are doubtful; see the notes after them.", "values": {"magnetic_order": "antiferromagnetic", "kind_of_order_is_decided_in_this_method": true, "net_moment_μB_per_formula_unit": 0.0, "site_moments_μB": {"Co1": [1.08, -1.08, 0.88, -0.88], "Co2": [0.86, -0.86, 0.7, -0.7], "As2": [0.04, -0.04, 0.0]}, "list_of_orders": [{"order": "the ground state's order (spins opposed in none of the Co2–Co2 pairs at 2.57 Å, 2/3 of the Co1–Co1 pairs at 2.60 Å, none of the Co1–Co2 pairs at 2.81 Å and none of the Co1–Co1 pairs at 4.20 Å)", "energy_meV_per_magnetic_atom": -10.4}, {"order": "parallel spins", "energy_meV_per_magnetic_atom": 0}, {"order": "spins opposed in 2/3 of the Co2–Co2 pairs at 2.57 Å, 2/3 of the Co1–Co1 pairs at 2.60 Å, 1/3 of the Co1–Co2 pairs at 2.81 Å and 2/3 of the Co1–Co1 pairs at 4.20 Å", "energy_meV_per_magnetic_atom": 1.1}]}, "structure": {"cell": {"a": 6.801, "c": 3.649}, "sites": [["Ca", "1a", 0, 0, 0], ["Co", "3j", 0.537, 0.463, 0], ["Co", "3k", 0.2058, 0.7942, 0.5], ["As", "1c", "1/3", "2/3", 0], ["As", "3k", 0.8143, 0.1857, 0.5]], "relaxed_in": "r²SCAN", "starting_structure": "a calculated one from the Open Quantum Materials Database"}, "ground_state": {"method": "r²SCAN", "program": "dft", "energy_above_hull_meV_per_atom": 57}, "notes_on_the_results": {"notes": ["By their coarse meshes of k-points, the list's energies can be several meV off.", "Spins are parallel out to 2.60 Å, and opposed in 2/3 of the Co1–Co1 pairs at 2.64 Å and in none of the Co1–Co2 pairs at 2.78 Å. The spins form (100) layers 1.6 to 2.1 Å apart, three up and three down.", "This is the lowest state found from 14 collinear starts. The list's distances and energies, per Co, are from rougher runs with fewer k-points, on the structure relaxed from parallel spins. With the two compared states relaxed and with the full k-points, this state lies 14.8 meV per Co below parallel spins. The list leaves out further states, from +8.9 up.", "By our own fit to the orders' energies, the couplings compete. So a non-collinear order, which this search leaves out, may be lower.", "In its magnetic order, a distortion shifts atoms by up to 0.01 Å, which is averaged out in the structure that is given."]}}